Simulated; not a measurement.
{"formula": "Sc2ZrZn5", "space_group": "I4/mmm", "property": "relaxed structure and formation energy", "method": {"name": "r²SCAN", "program": "dft", "known_error": "On alloys and other crystals with few anions or none in our tests, it missed measured formation enthalpies by 0.05 eV per atom and volumes by 1.5% on average. Its competing phases and elements may have used any of our builds. Put on one zero, their energies agreed within 0.13 meV per atom in nine of ten, but about one magnetic run in fifty ended in another state."}, "notes": ["A learned potential took the relaxation's first steps, and DFT finished it. No distortion of lower symmetry was looked for, except any that an order of spins or orbitals brings, so the crystal may be unstable against one.", "The hull is built from a list of measured and predicted phases of these elements, in the same method. Most of those were relaxed by a learned potential and then loosely by DFT, which in a few left the potential's cell as it was.", "In our tests the cohesive energies of 22 transition metals missed by 0.4 eV per atom on average, and a compound carries its elements' errors in proportion.", "The states at the Fermi level are averaged over about 0.1 eV.", "A label such as Zn1 counts that element's sites, in the structure's order.", "The formation energy is relative to hcp Sc (ferromagnetic in r²SCAN, unlike the real metal; the moments lower that metal by about 40 meV per Sc atom), ω-Zr (lower in r²SCAN than its usual form) and hcp Zn.", "Our list of phases has no other structure of this formula, so none was compared."], "caution": "Some of these results are doubtful; see the notes after them.", "values": {"formation_energy_eV_per_atom": -0.319, "energy_above_hull_meV_per_atom": 76, "cohesive_energy_eV_per_atom": 2.96, "band_gap_eV": 0.0, "states_at_fermi_level_per_eV_per_atom": 0.51, "unenhanced_sommerfeld_coefficient_mJ_per_K2_per_mol_of_atoms": 1.19, "density_g_per_cm3": 6.17, "volume_Å3_per_atom": 17.1, "magnetic_order": "ferromagnetic", "kind_of_order_is_decided_in_this_method": true, "net_moment_μB_per_formula_unit": 0.52, "dimensions_of_bonding": 3, "is_polar": false, "nearest_neighbours_Å": {"Zn–Zn": 2.76, "Zr–Zn": 2.76, "Sc–Zn": 2.78}, "neighbours": {"Sc": "9 Zn (4 at 2.78, 4 at 2.95 and 1 at 3.21 Å), 4 Sc at 3.21 Å and 1 Zr at 3.49 Å", "Zr": "12 Zn (8 at 2.76 and 4 at 3.19 Å) and 2 Sc at 3.49 Å", "Zn1": "8 Zn at 2.76 Å, 4 Zr at 3.19 Å and 2 Sc at 3.21 Å", "Zn2": "2 Zr at 2.76 Å, 7 Zn (2 at 2.76 and 5 at 3.19 Å) and 4 Sc (2 at 2.78 and 2 at 2.95 Å)"}, "lowest_mixture_of_other_formulas": [{"formula": "ScZn2", "space_group": "P6/mmm", "share_of_atoms": 0.375, "formation_energy_eV_per_atom": -0.407, "structure_is_by_analogy": true}, {"formula": "ZrZn2", "space_group": "Fd-3m", "share_of_atoms": 0.375, "formation_energy_eV_per_atom": -0.374, "structure_is_from": "the Materials Project"}, {"formula": "ScZn", "space_group": "Pm-3m", "share_of_atoms": 0.25, "formation_energy_eV_per_atom": -0.407, "structure_is_from": "the Materials Project"}], "energy_above_that_mixture_meV_per_atom": 76}, "structure": {"cell": {"a": 4.518, "c": 13.403}, "sites": [["Sc", "4e", 0, 0, 0.2602], ["Zr", "2a", 0, 0, 0], ["Zn", "2b", 0, 0, 0.5], ["Zn", "8g", 0, 0.5, 0.1188]], "relaxed_in": "r²SCAN", "before_relaxation": {"source": "a calculated one from the Alexandria database", "space_group": "I4/mmm", "cell": {"a": 4.548, "c": 13.581}, "sites": [["Sc", "4e", 0, 0, 0.2593], ["Zr", "2a", 0, 0, 0], ["Zn", "2b", 0, 0, 0.5], ["Zn", "8g", 0, 0.5, 0.1198]]}}, "notes_on_the_results": {"notes": ["DFT often gives a metal weak moments that the real one lacks, so this one's may not be real."]}, "run_times": {"relaxation_and_ground_state": ["The learned potential PET-MAD, first guess at the structure, which DFT may not use (8 atoms): 10 s on 4 vCPUs (Intel Xeon).", "r²SCAN single point, 8 runs: from 8 s (8 atoms, 75 k-points, spin-polarised) to 43 s (16 atoms, 144 k-points, spin-polarised, light settings) on 4 vCPUs (AMD EPYC), summing to 3.4 min.", "r²SCAN single point, 4 runs (16 atoms, 144 k-points, spin-polarised, light settings): 16 to 30 s each on 16 vCPUs (AMD EPYC), summing to 91 s.", "r²SCAN relaxation (8 atoms, 256 k-points, spin-polarised, 6 steps): 14 s on 16 vCPUs (AMD EPYC).", "r²SCAN relaxation (8 atoms, 256 k-points, 5 steps): 15 s on 4 vCPUs (AMD EPYC).", "r²SCAN single point with band energies (8 atoms, 800 k-points, bands at 172 k-points, spin-polarised): 24 s on 16 vCPUs (AMD EPYC).", "Together these used 50 vCPU-minutes."]}}